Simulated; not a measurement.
{"formula": "Mg2NbRh5B2", "space_group": "P4/mbm", "property": "plasma frequency and Fermi velocity", "method": {"name": "r²SCAN", "program": "The DFT code and BoltzTraP2 26.3.1", "known_error": "In our tests on 28 metals, its plasma frequencies missed the measured ones by 13% in the median and were mostly too high, most of all in the magnets Fe and FeSn, at 1.7 and 2.6 times the measured."}, "notes": ["BoltzTraP2 interpolated the bands from 220 irreducible k-points. The sums over the Fermi surface are at 300 K, without spin–orbit coupling. The plasma frequency is Drude's, unscreened. All electrons are taken to have one mean free path λ, which isn't calculated. Correlations that make electrons heavier are left out."], "values": {"plasma_frequency_eV": 2.87, "rms_fermi_velocity_1e5_m_per_s": 3.46, "resistivity_times_mean_free_path_1e-16_ohm_m2": 25.4, "lowest_plasma_frequency_eV": 2.71, "highest_plasma_frequency_eV": 2.95, "resistivity_times_mean_free_path_along_best_axis_1e-16_ohm_m2": 20.2, "resistivity_times_mean_free_path_along_worst_axis_1e-16_ohm_m2": 29.1}, "structure": {"cell": {"a": 9.485, "c": 2.962}, "sites": [["Mg", "4g", 0.1766, 0.6766, 0], ["Nb", "2a", 0, 0, 0], ["Rh", "2c", 0, 0.5, 0.5], ["Rh", "8j", 0.0716, 0.2196, 0.5], ["B", "4g", 0.379, 0.879, 0]], "relaxed_in": "r²SCAN", "starting_structure": "a calculated one from the Alexandria database"}, "ground_state": {"method": "r²SCAN", "program": "dft", "energy_above_hull_meV_per_atom": 49, "magnetic_order": "none"}, "notes_on_the_results": {"notes": ["The plasma frequency is 2.95 eV in the ab plane and 2.71 along c, with a root mean square of 2.87. On their own k-mesh, these sums have 0.35 states per eV and atom at the Fermi level.", "The resistivity times λ is 29.1 × 10⁻¹⁶ Ω m² in the ab plane and 20.2 along c, with a harmonic mean of 25.4."]}, "run_times": {"this_property": ["r²SCAN single point with band energies, 5 runs (20 atoms, 162 k-points): from 12 s (bands at 45 k-points) to 54 s (bands at 320 k-points) on 16 vCPUs, summing to 2.7 min.", "BoltzTraP2, band interpolation and Boltzmann transport, 3 runs (20 atoms): from 3 s (13 bands, 45 irreducible k-points) to 4 s (14 bands, 220 irreducible k-points) on 4 vCPUs (AMD EPYC), summing to 11 s.", "Together these used 44 vCPU-minutes."]}}